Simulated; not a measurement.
{"formula": "Ca3AlN", "space_group": "Pm-3m", "property": "optical response and colour of a metal", "method": {"name": "r²SCAN", "program": "dft", "known_error": "In our tests on 21 metals, its reflectance near 633 nm missed the measured one by 4 percentage points in the median, but by 19 to 28 in copper, TiN and AuAl₂, and in an earlier test by 38 in VN."}, "notes": ["The spectrum is that of independent particles, without local fields or spin–orbit coupling. The free electrons' damping isn't calculated, but taken as 0.1 eV. The transitions between bands are smeared by 0.1 eV, and their lifetimes, which would smooth peaks and dips, are left out.", "A reflectance is a flat surface's at normal incidence, and the colour is that of its mirror reflection in daylight. They and ε are means over polarisations. The film is free-standing and has that mean ε, and the sunlight is AM1.5G. The sphere is far smaller than the wavelength, and a value for a range is a mean over photon energy. The dip is the lowest clear local minimum from 390 to 750 nm, and its place is only rough.", "The lowest plasmon is taken as the first energy at which ε₁ rises through zero with an ε₂ under 2, or under 5 if that zero is sharp. The strongest peak of energy loss can lie far higher."], "structure": {"cell": {"a": 4.894}, "sites": [["Ca", "3c", 0, 0.5, 0.5], ["Al", "1a", 0, 0, 0], ["N", "1b", 0.5, 0.5, 0.5]], "relaxed_in": "r²SCAN", "starting_structure": "a calculated one from the Alexandria database"}, "values": {"unscreened_plasma_energy_of_free_electrons_eV": 3.73, "lowest_plasmon_eV": 6.35, "interband_onset_eV": null, "reflectance_percent": {"450 nm": 18, "550 nm": 21, "633 nm": 29, "650 nm": 29}, "permittivity_at_633_nm": {"ε1": 1.1, "ε2": 5.7}, "dip_in_reflectance": {"wavelength_nm": 480, "reflectance_percent": 16}, "interband_ε2": {"0.5 eV": 15, "0.75 eV": 6.7, "1 eV": 4.9, "1.25 eV": 4.3, "1.5 eV": 6.0, "2 eV": 5.3, "3 eV": 3.5, "5 eV": 3.8}, "colour_CIELAB": {"L*": 55, "a*": 10, "b*": 7, "C*": 12}, "sunlight_absorbed_by_an_opaque_piece_percent": 60, "daylight_through_a_10_nm_film_percent": 65, "absorption_of_a_small_sphere_in_water_um2_per_um3": {"400 to 700 nm": 17, "700 to 1350 nm": 18}, "mean_interband_ε2_from_800_to_2500_nm": 6.2}, "ground_state": {"method": "r²SCAN", "program": "dft", "energy_above_hull_meV_per_atom": 78, "magnetic_order": "none"}, "notes_on_the_results": {"notes": ["The mean ε₁ first rises through zero at 1.38 eV, but with an ε₂ of 5.2 that is too damped to count as a plasmon. The lowest zero that is sharp, or has little loss, is the plasmon at 6.35 eV.", "Up to 8 eV, the mean ε₂ of the transitions between bands has local peaks of 6.8 at 1.6 eV and 16 at 3.4 eV. It is already over 1 at 0.3 eV, the lowest energy that is looked at, so no onset is given. A clear window, in which it stays under 1 just above the plasmon, is looked for only where the plasmon lies under 5 eV.", "Between 0.5 and 5 eV, a small sphere of it in water absorbs with its most prominent peak at 4.24 eV, where its cross-section for each volume is 123 μm² per μm³ and ε is −2.9 + 3.6i. The sphere's plasmon needs ε₁ near −3.5 and a small ε₂."]}, "run_times": {"this_property": ["r²SCAN single point with independent-particle optics (5 atoms, 500 k-points, 69 bands, k·p interpolation between the k-points): 23 s on 4 vCPUs (AMD EPYC)."]}}